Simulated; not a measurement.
{"formula": "Hf2Ir3In2", "space_group": "R-3m", "property": "optical response and colour of a metal", "method": {"name": "r²SCAN", "program": "dft", "known_error": "In our tests on 21 metals, its reflectance near 633 nm missed the measured one by 4 percentage points in the median, but by 19 to 28 in copper, TiN and AuAl₂, and in an earlier test by 38 in VN."}, "notes": ["The spectrum is that of independent particles, without local fields or spin–orbit coupling. The free electrons' damping isn't calculated, but taken as 0.1 eV. The transitions between bands are smeared by 0.1 eV, and their lifetimes, which would smooth peaks and dips, are left out.", "A reflectance is a flat surface's at normal incidence, and the colour is that of its mirror reflection in daylight. They and ε are means over polarisations. The film is free-standing and has that mean ε, and the sunlight is AM1.5G. The sphere is far smaller than the wavelength, and a value for a range is a mean over photon energy. The dip is the lowest clear local minimum from 390 to 750 nm, and its place is only rough.", "The lowest plasmon is taken as the first energy at which ε₁ rises through zero with an ε₂ under 2, or under 5 if that zero is sharp. The strongest peak of energy loss can lie far higher. Over 8 eV ε₁ often grazes zero, so the plasmon can be many eV wide, and another zero could have counted. Its energy hasn't been tested against measurement."], "values": {"unscreened_plasma_energy_of_free_electrons_eV": 3.73, "least_unscreened_plasma_energy_over_polarisations_eV": 3.58, "polarisation_of_plasmon_and_onset": "along c", "lowest_plasmon_eV": 13.15, "interband_onset_eV": null, "reflectance_percent": {"450 nm": 42, "550 nm": 45, "633 nm": 46, "650 nm": 47}, "permittivity_at_633_nm": {"ε1": 6.0, "ε2": 16}, "dip_in_reflectance": {"wavelength_nm": 420, "reflectance_percent": 39}, "interband_ε2": {"0.5 eV": 23, "0.75 eV": 22, "1 eV": 24, "1.25 eV": 22, "1.5 eV": 19, "2 eV": 16, "3 eV": 11, "5 eV": 16}, "colour_CIELAB": {"L*": 73, "a*": -2, "b*": 3, "C*": 3}, "sunlight_absorbed_by_an_opaque_piece_percent": 51, "daylight_through_a_10_nm_film_percent": 28, "width_of_hyperbolic_range_eV": 0.0, "absorption_of_a_small_sphere_in_water_um2_per_um3": {"400 to 700 nm": 13, "700 to 1350 nm": 5.4}, "mean_interband_ε2_from_800_to_2500_nm": 22}, "structure": {"cell": {"a": 4.57, "c": 21.852}, "sites": [["Hf", "6c", 0, 0, 0.3812], ["Ir", "3a", 0, 0, 0], ["Ir", "6c", 0, 0, 0.2571], ["In", "6c", 0, 0, 0.13]], "relaxed_in": "r²SCAN", "starting_structure": "a guess, made by putting other elements into another crystal's structure, and relaxing or resizing it with learned potentials"}, "ground_state": {"method": "r²SCAN", "program": "dft", "energy_above_hull_meV_per_atom": 0, "magnetic_order": "none"}, "notes_on_the_results": {"notes": ["The free electrons' plasma energy is 3.73 eV (3.6 across c and 4.0 along c). The plasmon is given for light polarised along c, where the crystal conducts best. That polarisation's ε₁ first rises through zero at 0.69 eV, but with an ε₂ of 30 that is too damped to count as a plasmon. The lowest zero that is sharp, or has little loss, is the plasmon at 13.15 eV.", "Up to 8 eV, the mean ε₂ of the transitions between bands has a local peak of 18 at 4.7 eV. For light polarised along c, the ε₂ of the transitions between bands is already over 1 at 0.3 eV, the lowest energy that is looked at, so no onset is given. A clear window, in which it stays under 1 just above the plasmon, is looked for only where the plasmon lies under 5 eV.", "At 633 nm, depending on the polarisation, it reflects 44% across c and 50% along c, a contrast of 6 points.", "The absorption of a small sphere of it in water has no strong, clear peak between 0.5 and 5 eV, but rises to 33 μm² per μm³ by 5 eV. The sphere's plasmon needs ε₁ near −3.5 and a small ε₂.", "From 4.78 eV to 5.36 eV, ε₁ is negative for one polarisation and positive for another, and that is the widest of several such stretches. But to count as hyperbolic it has to be larger in size than ε₂ in both, and no such range is 0.05 eV wide. Within that stretch it comes nearest at 5.04 eV, where ε is −3.5 + 17i across c and 1.6 + 13i along c."]}, "run_times": {"this_property": ["r²SCAN single point with independent-particle optics (7 atoms, 500 k-points, 129 bands, k·p interpolation between the k-points): 76 s on 4 vCPUs (AMD EPYC)."]}}